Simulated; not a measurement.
{"material": "amorphous Ti₀.₉Al₀.₁O₁.₉₅ on GaN", "family": "amorphous insulators on GaN and silicon carbide", "design": {"channel": "GaN", "host": "Ti", "guest": "Al", "share": 0.1, "nitrogen": 0}, "what": "one periodic stack of amorphous Ti₀.₉Al₀.₁O₁.₉₅ and GaN(0001), with two interfaces", "formula": "Al4Ga120Ti34H18N120O83", "method": "Quenched from the melt with the learned potential PET-MAD, and partly relaxed in r²SCAN with the channel's inner planes held. The barriers use this stack's line-up, HSE06 edges for the channel, and dielectric-dependent PBE0 edges for the vibrating glass. The channel is two mirrored halves, whose backs are capped with hydrogen and face each other across a gap.", "check_against_measurements": {"summary": "Barriers for holes were compared with 18 photoemission values from three groups, mostly of simple oxides on GaN. A change of insulator within one group's values was 0.63 eV off, against 1.03 eV for predicting no change, but among the metal oxides alone it was hardly better than predicting no change. Barriers for electrons failed the same check (1.6 eV off, no better than no change), and oxynitrides, the interface's own dipole and the other properties are unchecked.", "properties": {"barrier for holes": {"bar": "missed, with an error in a change of 0.63 eV, where 0.5 was allowed and predicting no change gives 1.03", "least_change_taken_as_resolved": "0.65 eV"}}, "failed": {"barrier for electrons": "an error in a change of 1.63 eV, against a bar of 0.50 and 1.60 for predicting no change"}}, "known_limit": "Against 12 measured cases on GaN and SiC, ten of this method's conduction edges were within about 0.8 eV, as often high as low. MgO's was about 3 eV too low, and that of an oxide of Al and Ti 1.5 eV too high. So a change in the barrier for electrons between insulators was no better than predicting none.", "caveats": ["By our own rule, a cell is partly crystallised if its cations' strongest Bragg peak is over half a perfect crystal's. Glassy ones have 0.15 to 0.4 of it, and some lie between.", "The hybrid's gaps of these glasses can miss those of real films by about 2 eV either way. Silica's is 9.9 eV against a measured 8.9 (Afanas'ev and Stesmans, 2000), and MgO's barriers on GaN are 2.3 eV for holes and 0.1 for electrons, against a measured 1.2 and 2.8 (Supardan and colleagues, 2019)."], "why_null": "On GaN, this method put the conduction edge about 3 eV too low for MgO, and 1.5 eV too high for an oxide of Al and Ti, so it gives no barrier for electrons for insulators like those.", "against_photoemission": "This very pair wasn't compared. In the check's TiO₂ on GaN, the insulator's conduction edge over the channel's valence edge is 0.53 eV above one group's measured value, and the barrier for holes is 0.34 eV above one group's measured value. This design may miss by another amount.", "quench_ps": 14.1, "partly_crystallised": false, "strongest_bragg_peak_of_the_cations": 0.285, "barriers_ev": {"electrons": null, "holes": 0.805}, "r2scan_gap_at_one_k_point_ev": 2.336, "largest_force_left_ev_angstrom": 0.148, "structure_from_learned_potential": {"lattice_angstrom": [[9.567, 5.524, 0.0], [-9.567, 5.524, 0.0], [0.0, 0.0, 45.781]], "sites_fractional": [["Ga", 0.0046, 0.4981, 0.6149], ["Ga", 0.1691, 0.8349, 0.6133], ["Ga", 0.998, 0.0004, 0.6117], ["Ga", 0.1653, 0.3301, 0.6106], ["Ga", 0.3336, 0.6665, 0.6132], ["Ga", 0.3334, 0.1641, 0.6116], ["Ga", 0.4947, 0.4883, 0.6161], ["Ga", 0.6604, 0.8273, 0.6094], ["Ga", 0.5026, 0.9999, 0.6109], ["Ga", 0.6661, 0.3304, 0.6128], ["Ga", 0.8313, 0.668, 0.6146], ["Ga", 0.8363, 0.168, 0.613], ["N", 0.1663, 0.6657, 0.5995], ["N", 0.3349, 0.9986, 0.598], ["N", 0.1658, 0.163, 0.5978], ["N", 0.335, 0.4995, 0.6], ["N", 0.4966, 0.8313, 0.5974], ["N", 0.4997, 0.3301, 0.5981], ["N", 0.6608, 0.6572, 0.5994], ["N", 0.8291, 0.9983, 0.598], ["N", 0.6697, 0.1663, 0.5987], ["N", 0.8374, 0.5021, 0.6013], ["N", 0.9999, 0.8326, 0.5997], ["N", 0.0009, 0.3346, 0.5978], ["Ga", 0.1664, 0.6662, 0.5567], ["Ga", 0.3332, 0.9997, 0.5558], ["Ga", 0.1667, 0.1659, 0.5556], ["Ga", 0.3348, 0.5006, 0.5568], ["Ga", 0.499, 0.833, 0.5553], ["Ga", 0.5, 0.3334, 0.5561], ["Ga", 0.6655, 0.6639, 0.5565], ["Ga", 0.833, 0.0006, 0.5557], ["Ga", 0.6675, 0.167, 0.5561], ["Ga", 0.8346, 0.5006, 0.5573], ["Ga", 0.0001, 0.8329, 0.5566], ["Ga", 0.9999, 0.3341, 0.5559], ["N", 0.0, 0.5, 0.5422], ["N", 0.1667, 0.8333, 0.5422], ["N", 0.0, 0.0, 0.5422], ["N", 0.1667, 0.3333, 0.5422], ["N", 0.3333, 0.6667, 0.5422], ["N", 0.3333, 0.1667, 0.5422], ["N", 0.5, 0.5, 0.5422], ["N", 0.6667, 0.8333, 0.5422], ["N", 0.5, 0.0, 0.5422], ["N", 0.6667, 0.3333, 0.5422], ["N", 0.8333, 0.6667, 0.5422], ["N", 0.8333, 0.1667, 0.5422], ["Ga", 0.0, 0.5, 0.4994], ["Ga", 0.1667, 0.8333, 0.4994], ["Ga", 0.0, 0.0, 0.4994], ["Ga", 0.1667, 0.3333, 0.4994], ["Ga", 0.3333, 0.6667, 0.4994], ["Ga", 0.3333, 0.1667, 0.4994], ["Ga", 0.5, 0.5, 0.4994], ["Ga", 0.6667, 0.8333, 0.4994], ["Ga", 0.5, 0.0, 0.4994], ["Ga", 0.6667, 0.3333, 0.4994], ["Ga", 0.8333, 0.6667, 0.4994], ["Ga", 0.8333, 0.1667, 0.4994], ["N", 0.1667, 0.6667, 0.4854], ["N", 0.3333, 1.0, 0.4854], ["N", 0.1667, 0.1667, 0.4854], ["N", 0.3333, 0.5, 0.4854], ["N", 0.5, 0.8333, 0.4854], ["N", 0.5, 0.3333, 0.4854], ["N", 0.6667, 0.6667, 0.4854], ["N", 0.8333, 1.0, 0.4854], ["N", 0.6667, 0.1667, 0.4854], ["N", 0.8333, 0.5, 0.4854], ["N", 0.0, 0.8333, 0.4854], ["N", 1.0, 0.3333, 0.4854], ["Ga", 0.1667, 0.6667, 0.4427], ["Ga", 0.3333, 1.0, 0.4427], ["Ga", 0.1667, 0.1667, 0.4427], ["Ga", 0.3333, 0.5, 0.4427], ["Ga", 0.5, 0.8333, 0.4427], ["Ga", 0.5, 0.3333, 0.4427], ["Ga", 0.6667, 0.6667, 0.4427], ["Ga", 0.8333, 1.0, 0.4427], ["Ga", 0.6667, 0.1667, 0.4427], ["Ga", 0.8333, 0.5, 0.4427], ["Ga", 0.0, 0.8333, 0.4427], ["Ga", 1.0, 0.3333, 0.4427], ["N", 0.0, 0.5, 0.4287], ["N", 0.1667, 0.8333, 0.4287], ["N", 0.0, 0.0, 0.4287], ["N", 0.1667, 0.3333, 0.4287], ["N", 0.3333, 0.6667, 0.4287], ["N", 0.3333, 0.1667, 0.4287], ["N", 0.5, 0.5, 0.4287], ["N", 0.6667, 0.8333, 0.4287], ["N", 0.5, 0.0, 0.4287], ["N", 0.6667, 0.3333, 0.4287], ["N", 0.8333, 0.6667, 0.4287], ["N", 0.8333, 0.1667, 0.4287], ["Ga", 0.0, 0.5, 0.3859], ["Ga", 0.1667, 0.8333, 0.3859], ["Ga", 0.0, 0.0, 0.3859], ["Ga", 0.1667, 0.3333, 0.3859], ["Ga", 0.3333, 0.6667, 0.3859], ["Ga", 0.3333, 0.1667, 0.3859], ["Ga", 0.5, 0.5, 0.3859], ["Ga", 0.6667, 0.8333, 0.3859], ["Ga", 0.5, 0.0, 0.3859], ["Ga", 0.6667, 0.3333, 0.3859], ["Ga", 0.8333, 0.6667, 0.3859], ["Ga", 0.8333, 0.1667, 0.3859], ["N", 0.1667, 0.6667, 0.372], ["N", 0.3333, 1.0, 0.372], ["N", 0.1667, 0.1667, 0.372], ["N", 0.3333, 0.5, 0.372], ["N", 0.5, 0.8333, 0.372], ["N", 0.5, 0.3333, 0.372], ["N", 0.6667, 0.6667, 0.372], ["N", 0.8333, 1.0, 0.372], ["N", 0.6667, 0.1667, 0.372], ["N", 0.8333, 0.5, 0.372], ["N", 0.0, 0.8333, 0.372], ["N", 1.0, 0.3333, 0.372], ["H", 0.3333, 1.0, 0.3497], ["H", 0.1667, 0.1667, 0.3497], ["H", 0.3333, 0.5, 0.3497], ["H", 0.5, 0.8333, 0.3497], ["H", 0.6667, 0.6667, 0.3497], ["H", 0.6667, 0.1667, 0.3497], ["H", 0.8333, 0.5, 0.3497], ["H", 0.0, 0.8333, 0.3497], ["H", 1.0, 0.3333, 0.3497], ["Ga", 0.0034, 0.5034, 0.0018], ["Ga", 0.1691, 0.8398, 0.0023], ["Ga", 0.0001, 0.0053, 0.9997], ["Ga", 0.1671, 0.3372, 0.9989], ["Ga", 0.3342, 0.6692, 0.0009], ["Ga", 0.3358, 0.1701, 0.0014], ["Ga", 0.5016, 0.5007, 0.002], ["Ga", 0.6594, 0.8257, 0.9992], ["Ga", 0.4975, 0.0013, 0.0001], ["Ga", 0.6694, 0.335, 0.0022], ["Ga", 0.8387, 0.6727, 0.0002], ["Ga", 0.834, 0.1693, 0.9988], ["N", 0.1676, 0.6714, 0.0145], ["N", 0.3347, 0.0043, 0.0157], ["N", 0.1675, 0.1711, 0.0134], ["N", 0.3338, 0.5013, 0.0142], ["N", 0.4991, 0.8356, 0.0141], ["N", 0.5032, 0.3349, 0.0154], ["N", 0.6701, 0.6671, 0.0146], ["N", 0.8279, 0.998, 0.012], ["N", 0.6674, 0.1661, 0.0138], ["N", 0.836, 0.5041, 0.0143], ["N", 0.002, 0.8408, 0.0151], ["N", 0.0002, 0.3339, 0.0145], ["Ga", 0.167, 0.6674, 0.0571], ["Ga", 0.3339, 0.0007, 0.0574], ["Ga", 0.1667, 0.1673, 0.0564], ["Ga", 0.3328, 0.4996, 0.0567], ["Ga", 0.5, 0.8338, 0.0566], ["Ga", 0.5004, 0.3334, 0.0574], ["Ga", 0.6676, 0.667, 0.0569], ["Ga", 0.8323, 0.9996, 0.0558], ["Ga", 0.6669, 0.166, 0.0566], ["Ga", 0.8338, 0.501, 0.0569], ["Ga", 0.0002, 0.8345, 0.0571], ["Ga", 0.0001, 0.3329, 0.0567], ["N", 0.0, 0.5, 0.0707], ["N", 0.1667, 0.8333, 0.0707], ["N", 0.0, 0.0, 0.0707], ["N", 0.1667, 0.3333, 0.0707], ["N", 0.3333, 0.6667, 0.0707], ["N", 0.3333, 0.1667, 0.0707], ["N", 0.5, 0.5, 0.0707], ["N", 0.6667, 0.8333, 0.0707], ["N", 0.5, 0.0, 0.0707], ["N", 0.6667, 0.3333, 0.0707], ["N", 0.8333, 0.6667, 0.0707], ["N", 0.8333, 0.1667, 0.0707], ["Ga", 0.0, 0.5, 0.1135], ["Ga", 0.1667, 0.8333, 0.1135], ["Ga", 0.0, 0.0, 0.1135], ["Ga", 0.1667, 0.3333, 0.1135], ["Ga", 0.3333, 0.6667, 0.1135], ["Ga", 0.3333, 0.1667, 0.1135], ["Ga", 0.5, 0.5, 0.1135], ["Ga", 0.6667, 0.8333, 0.1135], ["Ga", 0.5, 0.0, 0.1135], ["Ga", 0.6667, 0.3333, 0.1135], ["Ga", 0.8333, 0.6667, 0.1135], ["Ga", 0.8333, 0.1667, 0.1135], ["N", 0.1667, 0.6667, 0.1274], ["N", 0.3333, 1.0, 0.1274], ["N", 0.1667, 0.1667, 0.1274], ["N", 0.3333, 0.5, 0.1274], ["N", 0.5, 0.8333, 0.1274], ["N", 0.5, 0.3333, 0.1274], ["N", 0.6667, 0.6667, 0.1274], ["N", 0.8333, 1.0, 0.1274], ["N", 0.6667, 0.1667, 0.1274], ["N", 0.8333, 0.5, 0.1274], ["N", 0.0, 0.8333, 0.1274], ["N", 1.0, 0.3333, 0.1274], ["Ga", 0.1667, 0.6667, 0.1702], ["Ga", 0.3333, 1.0, 0.1702], ["Ga", 0.1667, 0.1667, 0.1702], ["Ga", 0.3333, 0.5, 0.1702], ["Ga", 0.5, 0.8333, 0.1702], ["Ga", 0.5, 0.3333, 0.1702], ["Ga", 0.6667, 0.6667, 0.1702], ["Ga", 0.8333, 1.0, 0.1702], ["Ga", 0.6667, 0.1667, 0.1702], ["Ga", 0.8333, 0.5, 0.1702], ["Ga", 0.0, 0.8333, 0.1702], ["Ga", 1.0, 0.3333, 0.1702], ["N", 0.0, 0.5, 0.1842], ["N", 0.1667, 0.8333, 0.1842], ["N", 0.0, 0.0, 0.1842], ["N", 0.1667, 0.3333, 0.1842], ["N", 0.3333, 0.6667, 0.1842], ["N", 0.3333, 0.1667, 0.1842], ["N", 0.5, 0.5, 0.1842], ["N", 0.6667, 0.8333, 0.1842], ["N", 0.5, 0.0, 0.1842], ["N", 0.6667, 0.3333, 0.1842], ["N", 0.8333, 0.6667, 0.1842], ["N", 0.8333, 0.1667, 0.1842], ["Ga", 0.0, 0.5, 0.2269], ["Ga", 0.1667, 0.8333, 0.2269], ["Ga", 0.0, 0.0, 0.2269], ["Ga", 0.1667, 0.3333, 0.2269], ["Ga", 0.3333, 0.6667, 0.2269], ["Ga", 0.3333, 0.1667, 0.2269], ["Ga", 0.5, 0.5, 0.2269], ["Ga", 0.6667, 0.8333, 0.2269], ["Ga", 0.5, 0.0, 0.2269], ["Ga", 0.6667, 0.3333, 0.2269], ["Ga", 0.8333, 0.6667, 0.2269], ["Ga", 0.8333, 0.1667, 0.2269], ["N", 0.1667, 0.6667, 0.2409], ["N", 0.3333, 1.0, 0.2409], ["N", 0.1667, 0.1667, 0.2409], ["N", 0.3333, 0.5, 0.2409], ["N", 0.5, 0.8333, 0.2409], ["N", 0.5, 0.3333, 0.2409], ["N", 0.6667, 0.6667, 0.2409], ["N", 0.8333, 1.0, 0.2409], ["N", 0.6667, 0.1667, 0.2409], ["N", 0.8333, 0.5, 0.2409], ["N", 0.0, 0.8333, 0.2409], ["N", 1.0, 0.3333, 0.2409], ["H", 0.3333, 1.0, 0.2632], ["H", 0.1667, 0.1667, 0.2632], ["H", 0.3333, 0.5, 0.2632], ["H", 0.5, 0.8333, 0.2632], ["H", 0.6667, 0.6667, 0.2632], ["H", 0.6667, 0.1667, 0.2632], ["H", 0.8333, 0.5, 0.2632], ["H", 0.0, 0.8333, 0.2632], ["H", 1.0, 0.3333, 0.2632], ["O", 0.1973, 0.8446, 0.6532], ["O", 0.6543, 0.6158, 0.7613], ["O", 0.5045, 0.4784, 0.9623], ["O", 0.6366, 0.8114, 0.6498], ["O", 0.1429, 0.2147, 0.9055], ["O", 0.9253, 0.4816, 0.8091], ["Ti", 0.3695, 0.0122, 0.6726], ["O", 0.6574, 0.1606, 0.803], ["O", 0.2126, 0.9768, 0.7394], ["O", 0.0024, 0.0186, 0.9584], ["Ti", 0.1741, 0.0936, 0.8805], ["O", 0.9894, 0.7436, 0.9092], ["Ti", 0.4663, 0.8957, 0.8823], ["O", 0.1981, 0.5919, 0.7099], ["O", 0.7333, 0.964, 0.6927], ["Ti", 0.6329, 0.1975, 0.7657], ["Ti", 0.81, 0.8727, 0.6699], ["O", 0.8189, 0.7027, 0.6542], ["Ti", 0.5295, 0.3242, 0.9405], ["Ti", 0.7924, 0.7939, 0.7721], ["Ti", 0.0245, 0.8676, 0.9427], ["O", 0.3483, 0.8564, 0.6946], ["O", 0.7519, 0.5877, 0.8166], ["O", 0.9702, 0.8423, 0.7586], ["O", 0.472, 0.2022, 0.759], ["O", 0.7786, 0.3662, 0.7572], ["O", 0.4612, 0.4245, 0.655], ["O", 0.7062, 0.5035, 0.699], ["O", 0.8321, 0.1067, 0.8345], ["Ti", 0.4966, 0.8255, 0.6751], ["O", 0.0298, 0.6148, 0.8616], ["O", 0.1749, 0.8812, 0.9625], ["O", 0.3187, 0.142, 0.6518], ["O", 0.3282, 0.8842, 0.9077], ["O", 0.5505, 0.6659, 0.8095], ["O", 0.1726, 0.0023, 0.9161], ["Ti", 0.5448, 0.6238, 0.9346], ["Ti", 0.4908, 0.5353, 0.7806], ["Ti", 0.6753, 0.6762, 0.837], ["O", 0.8755, 0.2121, 0.652], ["O", 0.4806, 0.1805, 0.9159], ["O", 0.3655, 0.5595, 0.7584], ["Ti", 0.1076, 0.2845, 0.7379], ["O", 0.1541, 0.6041, 0.906], ["Ti", 0.829, 0.5022, 0.8387], ["O", 0.3373, 0.2634, 0.866], ["O", 0.0411, 0.6364, 0.7573], ["O", 0.6495, 0.3375, 0.8425], ["Ti", 0.1392, 0.7634, 0.8871], ["Ti", 0.3479, 0.6813, 0.734], ["O", 0.3241, 0.8027, 0.7566], ["Ti", 0.566, 0.3623, 0.6805], ["O", 0.4468, 0.378, 0.8039], ["Ti", 0.7903, 0.0553, 0.7267], ["O", 0.825, 0.8499, 0.8114], ["O", 0.3563, 0.5171, 0.9157], ["Ti", 0.7859, 0.5956, 0.906], ["O", 0.7482, 0.8434, 0.8619], ["Al", 0.7266, 0.8705, 0.8986], ["O", 0.5889, 0.7501, 0.9626], ["O", 0.0363, 0.0483, 0.8564], ["Ti", 0.268, 0.267, 0.6768], ["Ti", 0.1697, 0.818, 0.7646], ["O", 0.2442, 0.2499, 0.7516], ["Ti", 0.8624, 0.3608, 0.9405], ["Ti", 0.1679, 0.6818, 0.679], ["Ti", 0.9549, 0.4629, 0.771], ["O", 0.0511, 0.5013, 0.6559], ["Ti", 0.0401, 0.9618, 0.7259], ["O", 0.1904, 0.4428, 0.8636], ["O", 0.1782, 0.0992, 0.6989], ["O", 0.0177, 0.6733, 0.6943], ["O", 0.7478, 0.9058, 0.7538], ["O", 0.5875, 0.4749, 0.9145], ["O", 0.8588, 0.0324, 0.9109], ["O", 0.9246, 0.2466, 0.711], ["O", 0.3483, 0.6914, 0.6537], ["O", 0.6844, 0.3383, 0.9609], ["O", 0.6537, 0.3267, 0.6521], ["Al", 0.8556, 0.6558, 0.6891], ["O", 0.9836, 0.0858, 0.737], ["O", 0.3887, 0.1024, 0.8274], ["O", 0.294, 0.6366, 0.9617], ["O", 0.8821, 0.7137, 0.9614], ["O", 0.7301, 0.7327, 0.9176], ["O", 0.0533, 0.3706, 0.7641], ["O", 0.9548, 0.9963, 0.651], ["O", 0.1772, 0.345, 0.7007], ["O", 0.1772, 0.9178, 0.8638], ["O", 0.3454, 0.824, 0.8522], ["O", 0.1457, 0.3404, 0.9586], ["Ti", 0.3422, 0.4359, 0.8777], ["O", 0.4069, 0.3359, 0.7057], ["Ti", 0.3435, 0.1789, 0.7323], ["Ti", 0.3514, 0.0223, 0.9369], ["O", 0.4956, 0.7399, 0.7079], ["O", 0.1528, 0.3027, 0.6504], ["O", 0.6567, 0.0855, 0.7403], ["O", 0.4625, 0.9954, 0.961], ["O", 0.6038, 0.0602, 0.8688], ["Ti", 0.0424, 0.4574, 0.8771], ["Al", 0.8748, 0.9778, 0.8388], ["Al", 0.2805, 0.9224, 0.8331], ["O", 0.1835, 0.8481, 0.8023], ["O", 0.5055, 0.9961, 0.6521], ["O", 0.8487, 0.1957, 0.9583], ["O", 0.4661, 0.1535, 0.6986], ["O", 0.3676, 0.1861, 0.9616], ["O", 0.888, 0.8255, 0.703], ["Ti", 0.9979, 0.1705, 0.9304], ["O", 0.873, 0.3488, 0.8589], ["O", 0.003, 0.4957, 0.9609], ["Ti", 0.0144, 0.3253, 0.6749], ["O", 0.78, 0.6096, 0.8682], ["Ti", 0.4641, 0.2818, 0.8337], ["Ti", 0.1942, 0.5084, 0.9366], ["Ti", 0.7262, 0.1807, 0.8406], ["O", 0.5014, 0.5478, 0.8605], ["O", 0.9938, 0.3426, 0.9141], ["O", 0.5466, 0.8091, 0.9021], ["O", 0.8211, 0.4509, 0.9119]]}, "structure_after_r2scan": {"lattice_angstrom": [[9.567, 5.524, 0.0], [-9.567, 5.524, 0.0], [0.0, 0.0, 45.781]], "sites_fractional": [["Ga", 0.005, 0.496, 0.6147], ["Ga", 0.169, 0.8324, 0.6129], ["Ga", 0.9984, 0.9996, 0.6117], ["Ga", 0.1664, 0.3282, 0.6115], ["Ga", 0.3337, 0.6642, 0.612], ["Ga", 0.3334, 0.1632, 0.6121], ["Ga", 0.5005, 0.4962, 0.6133], ["Ga", 0.6632, 0.8286, 0.6091], ["Ga", 0.5038, 0.9984, 0.6116], ["Ga", 0.6638, 0.3296, 0.6144], ["Ga", 0.8331, 0.6686, 0.6143], ["Ga", 0.8372, 0.1678, 0.6134], ["N", 0.166, 0.6638, 0.5991], ["N", 0.3362, 0.998, 0.5985], ["N", 0.1666, 0.1619, 0.5979], ["N", 0.3339, 0.4972, 0.5992], ["N", 0.4978, 0.8308, 0.5973], ["N", 0.4992, 0.3298, 0.5984], ["N", 0.6664, 0.6619, 0.5981], ["N", 0.8312, 0.9995, 0.598], ["N", 0.67, 0.1669, 0.5994], ["N", 0.8364, 0.4999, 0.6019], ["N", 0.0015, 0.8327, 0.5994], ["N", 0.0024, 0.3331, 0.5981], ["Ga", 0.1661, 0.6659, 0.5565], ["Ga", 0.3336, 0.9998, 0.5561], ["Ga", 0.1669, 0.1661, 0.5558], ["Ga", 0.3338, 0.4997, 0.5564], ["Ga", 0.4992, 0.8332, 0.5553], ["Ga", 0.5, 0.3329, 0.5563], ["Ga", 0.6667, 0.6651, 0.5559], ["Ga", 0.8334, 0.001, 0.5558], ["Ga", 0.6675, 0.1672, 0.5566], ["Ga", 0.834, 0.5001, 0.5576], ["Ga", 0.0001, 0.8331, 0.5566], ["Ga", 0.0003, 0.3338, 0.5561], ["N", 0.0, 0.5, 0.5422], ["N", 0.1667, 0.8333, 0.5422], ["N", 0.0, 0.0, 0.5422], ["N", 0.1667, 0.3333, 0.5422], ["N", 0.3333, 0.6667, 0.5422], ["N", 0.3333, 0.1667, 0.5422], ["N", 0.5, 0.5, 0.5422], ["N", 0.6667, 0.8333, 0.5422], ["N", 0.5, 0.0, 0.5422], ["N", 0.6667, 0.3333, 0.5422], ["N", 0.8333, 0.6667, 0.5422], ["N", 0.8333, 0.1667, 0.5422], ["Ga", 0.0, 0.5, 0.4994], ["Ga", 0.1667, 0.8333, 0.4994], ["Ga", 0.0, 0.0, 0.4994], ["Ga", 0.1667, 0.3333, 0.4994], ["Ga", 0.3333, 0.6667, 0.4994], ["Ga", 0.3333, 0.1667, 0.4994], ["Ga", 0.5, 0.5, 0.4994], ["Ga", 0.6667, 0.8333, 0.4994], ["Ga", 0.5, 0.0, 0.4994], ["Ga", 0.6667, 0.3333, 0.4994], ["Ga", 0.8333, 0.6667, 0.4994], ["Ga", 0.8333, 0.1667, 0.4994], ["N", 0.1667, 0.6667, 0.4854], ["N", 0.3333, 1.0, 0.4854], ["N", 0.1667, 0.1667, 0.4854], ["N", 0.3333, 0.5, 0.4854], ["N", 0.5, 0.8333, 0.4854], ["N", 0.5, 0.3333, 0.4854], ["N", 0.6667, 0.6667, 0.4854], ["N", 0.8333, 1.0, 0.4854], ["N", 0.6667, 0.1667, 0.4854], ["N", 0.8333, 0.5, 0.4854], ["N", 0.0, 0.8333, 0.4854], ["N", 1.0, 0.3333, 0.4854], ["Ga", 0.1667, 0.6667, 0.4427], ["Ga", 0.3333, 1.0, 0.4427], ["Ga", 0.1667, 0.1667, 0.4427], ["Ga", 0.3333, 0.5, 0.4427], ["Ga", 0.5, 0.8333, 0.4427], ["Ga", 0.5, 0.3333, 0.4427], ["Ga", 0.6667, 0.6667, 0.4427], ["Ga", 0.8333, 1.0, 0.4427], ["Ga", 0.6667, 0.1667, 0.4427], ["Ga", 0.8333, 0.5, 0.4427], ["Ga", 0.0, 0.8333, 0.4427], ["Ga", 1.0, 0.3333, 0.4427], ["N", 0.0, 0.5, 0.4287], ["N", 0.1667, 0.8333, 0.4287], ["N", 0.0, 0.0, 0.4287], ["N", 0.1667, 0.3333, 0.4287], ["N", 0.3333, 0.6667, 0.4287], ["N", 0.3333, 0.1667, 0.4287], ["N", 0.5, 0.5, 0.4287], ["N", 0.6667, 0.8333, 0.4287], ["N", 0.5, 0.0, 0.4287], ["N", 0.6667, 0.3333, 0.4287], ["N", 0.8333, 0.6667, 0.4287], ["N", 0.8333, 0.1667, 0.4287], ["Ga", 0.0, 0.5, 0.3859], ["Ga", 0.1667, 0.8333, 0.3859], ["Ga", 0.0, 0.0, 0.3859], ["Ga", 0.1667, 0.3333, 0.3859], ["Ga", 0.3333, 0.6667, 0.3859], ["Ga", 0.3333, 0.1667, 0.3859], ["Ga", 0.5, 0.5, 0.3859], ["Ga", 0.6667, 0.8333, 0.3859], ["Ga", 0.5, 0.0, 0.3859], ["Ga", 0.6667, 0.3333, 0.3859], ["Ga", 0.8333, 0.6667, 0.3859], ["Ga", 0.8333, 0.1667, 0.3859], ["N", 0.1667, 0.6667, 0.372], ["N", 0.3333, 1.0, 0.372], ["N", 0.1667, 0.1667, 0.372], ["N", 0.3333, 0.5, 0.372], ["N", 0.5, 0.8333, 0.372], ["N", 0.5, 0.3333, 0.372], ["N", 0.6667, 0.6667, 0.372], ["N", 0.8333, 1.0, 0.372], ["N", 0.6667, 0.1667, 0.372], ["N", 0.8333, 0.5, 0.372], ["N", 0.0, 0.8333, 0.372], ["N", 1.0, 0.3333, 0.372], ["H", 0.3333, 1.0, 0.3497], ["H", 0.1667, 0.1667, 0.3497], ["H", 0.3333, 0.5, 0.3497], ["H", 0.5, 0.8333, 0.3497], ["H", 0.6667, 0.6667, 0.3497], ["H", 0.6667, 0.1667, 0.3497], ["H", 0.8333, 0.5, 0.3497], ["H", 0.0, 0.8333, 0.3497], ["H", 1.0, 0.3333, 0.3497], ["Ga", 0.0022, 0.5031, 0.0014], ["Ga", 0.1681, 0.8402, 0.0021], ["Ga", 0.999, 0.0052, 0.9995], ["Ga", 0.1661, 0.337, 0.9986], ["Ga", 0.3331, 0.6688, 0.0004], ["Ga", 0.3352, 0.1708, 0.0012], ["Ga", 0.501, 0.501, 0.0017], ["Ga", 0.6584, 0.8258, 0.9988], ["Ga", 0.4967, 0.0015, 0.9998], ["Ga", 0.6684, 0.3352, 0.0017], ["Ga", 0.838, 0.6729, 0.0], ["Ga", 0.8329, 0.1697, 0.9987], ["N", 0.1669, 0.6714, 0.0142], ["N", 0.3342, 0.0048, 0.0154], ["N", 0.1667, 0.1711, 0.0132], ["N", 0.333, 0.5012, 0.014], ["N", 0.498, 0.8355, 0.0138], ["N", 0.5027, 0.3353, 0.0153], ["N", 0.6693, 0.6673, 0.0145], ["N", 0.8273, 0.9984, 0.0119], ["N", 0.6664, 0.1666, 0.0137], ["N", 0.8354, 0.5041, 0.014], ["N", 0.0015, 0.8411, 0.015], ["N", 0.9997, 0.3344, 0.0144], ["Ga", 0.1668, 0.6674, 0.0569], ["Ga", 0.3339, 0.0008, 0.0573], ["Ga", 0.1666, 0.1674, 0.0563], ["Ga", 0.3327, 0.4996, 0.0566], ["Ga", 0.4999, 0.8338, 0.0564], ["Ga", 0.5004, 0.3335, 0.0573], ["Ga", 0.6675, 0.6671, 0.0567], ["Ga", 0.8321, 0.9995, 0.0557], ["Ga", 0.6667, 0.1661, 0.0564], ["Ga", 0.8337, 0.501, 0.0568], ["Ga", 0.0001, 0.8346, 0.057], ["Ga", 0.0001, 0.333, 0.0566], ["N", 0.0, 0.5, 0.0707], ["N", 0.1667, 0.8333, 0.0707], ["N", 0.0, 0.0, 0.0707], ["N", 0.1667, 0.3333, 0.0707], ["N", 0.3333, 0.6667, 0.0707], ["N", 0.3333, 0.1667, 0.0707], ["N", 0.5, 0.5, 0.0707], ["N", 0.6667, 0.8333, 0.0707], ["N", 0.5, 0.0, 0.0707], ["N", 0.6667, 0.3333, 0.0707], ["N", 0.8333, 0.6667, 0.0707], ["N", 0.8333, 0.1667, 0.0707], ["Ga", 0.0, 0.5, 0.1135], ["Ga", 0.1667, 0.8333, 0.1135], ["Ga", 0.0, 0.0, 0.1135], ["Ga", 0.1667, 0.3333, 0.1135], ["Ga", 0.3333, 0.6667, 0.1135], ["Ga", 0.3333, 0.1667, 0.1135], ["Ga", 0.5, 0.5, 0.1135], ["Ga", 0.6667, 0.8333, 0.1135], ["Ga", 0.5, 0.0, 0.1135], ["Ga", 0.6667, 0.3333, 0.1135], ["Ga", 0.8333, 0.6667, 0.1135], ["Ga", 0.8333, 0.1667, 0.1135], ["N", 0.1667, 0.6667, 0.1274], ["N", 0.3333, 1.0, 0.1274], ["N", 0.1667, 0.1667, 0.1274], ["N", 0.3333, 0.5, 0.1274], ["N", 0.5, 0.8333, 0.1274], ["N", 0.5, 0.3333, 0.1274], ["N", 0.6667, 0.6667, 0.1274], ["N", 0.8333, 1.0, 0.1274], ["N", 0.6667, 0.1667, 0.1274], ["N", 0.8333, 0.5, 0.1274], ["N", 0.0, 0.8333, 0.1274], ["N", 1.0, 0.3333, 0.1274], ["Ga", 0.1667, 0.6667, 0.1702], ["Ga", 0.3333, 1.0, 0.1702], ["Ga", 0.1667, 0.1667, 0.1702], ["Ga", 0.3333, 0.5, 0.1702], ["Ga", 0.5, 0.8333, 0.1702], ["Ga", 0.5, 0.3333, 0.1702], ["Ga", 0.6667, 0.6667, 0.1702], ["Ga", 0.8333, 1.0, 0.1702], ["Ga", 0.6667, 0.1667, 0.1702], ["Ga", 0.8333, 0.5, 0.1702], ["Ga", 0.0, 0.8333, 0.1702], ["Ga", 1.0, 0.3333, 0.1702], ["N", 0.0, 0.5, 0.1842], ["N", 0.1667, 0.8333, 0.1842], ["N", 0.0, 0.0, 0.1842], ["N", 0.1667, 0.3333, 0.1842], ["N", 0.3333, 0.6667, 0.1842], ["N", 0.3333, 0.1667, 0.1842], ["N", 0.5, 0.5, 0.1842], ["N", 0.6667, 0.8333, 0.1842], ["N", 0.5, 0.0, 0.1842], ["N", 0.6667, 0.3333, 0.1842], ["N", 0.8333, 0.6667, 0.1842], ["N", 0.8333, 0.1667, 0.1842], ["Ga", 0.0, 0.5, 0.2269], ["Ga", 0.1667, 0.8333, 0.2269], ["Ga", 0.0, 0.0, 0.2269], ["Ga", 0.1667, 0.3333, 0.2269], ["Ga", 0.3333, 0.6667, 0.2269], ["Ga", 0.3333, 0.1667, 0.2269], ["Ga", 0.5, 0.5, 0.2269], ["Ga", 0.6667, 0.8333, 0.2269], ["Ga", 0.5, 0.0, 0.2269], ["Ga", 0.6667, 0.3333, 0.2269], ["Ga", 0.8333, 0.6667, 0.2269], ["Ga", 0.8333, 0.1667, 0.2269], ["N", 0.1667, 0.6667, 0.2409], ["N", 0.3333, 1.0, 0.2409], ["N", 0.1667, 0.1667, 0.2409], ["N", 0.3333, 0.5, 0.2409], ["N", 0.5, 0.8333, 0.2409], ["N", 0.5, 0.3333, 0.2409], ["N", 0.6667, 0.6667, 0.2409], ["N", 0.8333, 1.0, 0.2409], ["N", 0.6667, 0.1667, 0.2409], ["N", 0.8333, 0.5, 0.2409], ["N", 0.0, 0.8333, 0.2409], ["N", 1.0, 0.3333, 0.2409], ["H", 0.3333, 1.0, 0.2632], ["H", 0.1667, 0.1667, 0.2632], ["H", 0.3333, 0.5, 0.2632], ["H", 0.5, 0.8333, 0.2632], ["H", 0.6667, 0.6667, 0.2632], ["H", 0.6667, 0.1667, 0.2632], ["H", 0.8333, 0.5, 0.2632], ["H", 0.0, 0.8333, 0.2632], ["H", 1.0, 0.3333, 0.2632], ["O", 0.1928, 0.8325, 0.6527], ["O", 0.6322, 0.5799, 0.7582], ["O", 0.5035, 0.479, 0.9619], ["O", 0.6426, 0.8125, 0.6492], ["O", 0.1319, 0.2065, 0.9056], ["O", 0.9207, 0.4703, 0.809], ["Ti", 0.3574, 0.9897, 0.672], ["O", 0.6547, 0.1617, 0.803], ["O", 0.1934, 0.9613, 0.7451], ["O", 0.9988, 0.0175, 0.9582], ["Ti", 0.1713, 0.0951, 0.8806], ["O", 0.9846, 0.7419, 0.9089], ["Ti", 0.4616, 0.8923, 0.8834], ["O", 0.1918, 0.5701, 0.7089], ["O", 0.7321, 0.9554, 0.6937], ["Ti", 0.6357, 0.1972, 0.7655], ["Ti", 0.8136, 0.8723, 0.6702], ["O", 0.8277, 0.7061, 0.6538], ["Ti", 0.5261, 0.3241, 0.9399], ["Ti", 0.7513, 0.7611, 0.7741], ["Ti", 0.0219, 0.8663, 0.9423], ["O", 0.3426, 0.8288, 0.6935], ["O", 0.7596, 0.5895, 0.8152], ["O", 0.9298, 0.8071, 0.7608], ["O", 0.4734, 0.2001, 0.7591], ["O", 0.7833, 0.3628, 0.7556], ["O", 0.4992, 0.475, 0.6529], ["O", 0.7085, 0.5158, 0.6992], ["O", 0.8259, 0.1016, 0.8334], ["Ti", 0.4921, 0.8082, 0.6739], ["O", 0.0236, 0.6093, 0.8615], ["O", 0.1727, 0.8811, 0.9624], ["O", 0.3155, 0.1364, 0.6523], ["O", 0.324, 0.8845, 0.9083], ["O", 0.5688, 0.6638, 0.8037], ["O", 0.1685, 0.0011, 0.9161], ["Ti", 0.5415, 0.6234, 0.9344], ["Ti", 0.4775, 0.5115, 0.7788], ["Ti", 0.6829, 0.6793, 0.836], ["O", 0.8738, 0.2061, 0.6526], ["O", 0.4739, 0.1801, 0.9152], ["O", 0.3561, 0.5436, 0.757], ["Ti", 0.1005, 0.2695, 0.7387], ["O", 0.1513, 0.6017, 0.9058], ["Ti", 0.829, 0.501, 0.8381], ["O", 0.3364, 0.2681, 0.8667], ["O", 0.0522, 0.631, 0.757], ["O", 0.6493, 0.3373, 0.8428], ["Ti", 0.136, 0.7593, 0.8872], ["Ti", 0.3474, 0.6654, 0.7316], ["O", 0.3412, 0.7981, 0.7549], ["Ti", 0.5661, 0.3961, 0.6776], ["O", 0.4402, 0.3659, 0.8053], ["Ti", 0.7852, 0.042, 0.7282], ["O", 0.8213, 0.8461, 0.8122], ["O", 0.3538, 0.5154, 0.915], ["Ti", 0.7817, 0.5945, 0.9052], ["O", 0.7468, 0.8434, 0.8621], ["Al", 0.7214, 0.8679, 0.8986], ["O", 0.5892, 0.7524, 0.9622], ["O", 0.0365, 0.0512, 0.8556], ["Ti", 0.2385, 0.2241, 0.6792], ["Ti", 0.1892, 0.8068, 0.7653], ["O", 0.2439, 0.2421, 0.751], ["Ti", 0.8604, 0.3605, 0.94], ["Ti", 0.1644, 0.6661, 0.679], ["Ti", 0.9567, 0.4565, 0.7709], ["O", 0.0493, 0.4918, 0.6552], ["Ti", 0.0158, 0.9369, 0.7332], ["O", 0.1874, 0.4409, 0.8631], ["O", 0.151, 0.074, 0.7016], ["O", 0.0189, 0.6662, 0.6946], ["O", 0.7229, 0.8766, 0.7533], ["O", 0.5833, 0.4744, 0.9136], ["O", 0.8498, 0.0301, 0.9112], ["O", 0.9229, 0.2281, 0.7117], ["O", 0.3461, 0.6767, 0.6522], ["O", 0.6808, 0.338, 0.9605], ["O", 0.6359, 0.317, 0.6537], ["Al", 0.8623, 0.6597, 0.6891], ["O", 0.9705, 0.0713, 0.7434], ["O", 0.3859, 0.0949, 0.8296], ["O", 0.2943, 0.6343, 0.9612], ["O", 0.8803, 0.7135, 0.9613], ["O", 0.7267, 0.7308, 0.9174], ["O", 0.0513, 0.3618, 0.7649], ["O", 0.9593, 0.9967, 0.6513], ["O", 0.1725, 0.329, 0.7016], ["O", 0.1692, 0.9115, 0.8641], ["O", 0.3347, 0.8126, 0.8545], ["O", 0.1438, 0.3383, 0.9584], ["Ti", 0.3453, 0.4435, 0.8764], ["O", 0.4008, 0.3048, 0.7021], ["Ti", 0.3361, 0.156, 0.7335], ["Ti", 0.3476, 0.0224, 0.9372], ["O", 0.4926, 0.7147, 0.7057], ["O", 0.1495, 0.2912, 0.6509], ["O", 0.6545, 0.0778, 0.7415], ["O", 0.4626, 0.998, 0.9607], ["O", 0.5975, 0.055, 0.8686], ["Ti", 0.0388, 0.4537, 0.8769], ["Al", 0.8723, 0.9764, 0.839], ["Al", 0.2773, 0.9153, 0.8347], ["O", 0.1941, 0.834, 0.8031], ["O", 0.5035, 0.9844, 0.6526], ["O", 0.8454, 0.1958, 0.9583], ["O", 0.4139, 0.0875, 0.704], ["O", 0.3651, 0.1872, 0.9614], ["O", 0.8886, 0.8235, 0.7034], ["Ti", 0.9906, 0.1656, 0.931], ["O", 0.8699, 0.3411, 0.8595], ["O", 0.0007, 0.4949, 0.9605], ["Ti", 0.0143, 0.3164, 0.6755], ["O", 0.7738, 0.6084, 0.8673], ["Ti", 0.462, 0.2752, 0.8351], ["Ti", 0.1915, 0.5052, 0.9364], ["Ti", 0.7226, 0.1772, 0.8407], ["O", 0.5002, 0.5582, 0.8581], ["O", 0.9912, 0.3412, 0.9142], ["O", 0.5415, 0.8039, 0.9023], ["O", 0.8187, 0.4507, 0.9114]]}, "definitions": "The barrier for holes is the channel's valence edge less the insulator's, and that for electrons is the insulator's conduction edge less the channel's. By our own rule, the glass's valence edge passes over one filled level for every 20 anions, which in oxides usually puts it 0.2 to 0.7 eV under the highest, and with nitrogen can put it further. Its conduction edge passes over up to as many empty levels that are spread over fewer than ten atoms.", "run_times": ["r²SCAN and HSE06 on the channel's crystal (4 atoms): 11 s on 16 vCPUs (Intel Xeon).", "melt, quench and vibrations of the glass with PET-MAD, 6 runs (106 atoms): 2,330 to 3,290 s each on 4 vCPUs (AMD EPYC).", "r²SCAN relaxation of the glass in the DFT code, 6 runs (106 atoms): 191 to 702 s each on 16 vCPUs (AMD EPYC, Intel Xeon).", "levels of the glass in the DFT code, once with HSE06 and twice with dielectric-dependent PBE0, 6 runs (106 atoms): 245 to 395 s each on 16 vCPUs (AMD EPYC).", "melt and quench of the insulator on the channel with PET-MAD, 10 runs (289 atoms): 728 to 3,036 s each on 16 vCPUs (AMD EPYC, Intel Xeon).", "r²SCAN relaxation of the stack in the DFT code, 10 runs (379 atoms): 353 to 737 s each on 16 vCPUs (AMD EPYC, Intel Xeon)."]}